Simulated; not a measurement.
{"formula": "C10H6N2O6Re2", "space_group": "P2_1/m", "property": "Bader charges", "method": {"name": "r²SCAN+rVV10, with Bader's analysis of the density", "program": "our DFT code", "known_error": "In our tests on over 100 crystals, our DFT code's and VASP's mean charges of an element differed by 0.01 e in the median, and by about 0.3 e at most, in perchlorates, where our DFT code's match a calculation with all the electrons."}, "notes": ["Sites are numbered by element in the order of the structure's list, and are given only where an element's atoms differ by 0.05 e or more.", "A Bader charge is not an oxidation state: in a salt it's usually smaller, and in an alloy it also counts how the atoms share the space.", "Our own script averages the atoms' charges, and gives any maximum of the density on a bond between two like atoms of a non-metal or metalloid to those atoms.", "The values leave out spin–orbit coupling.", "The remaining notes are on the crystal's structure and ground state.", "In a crystal of molecules, the gap in r²SCAN+rVV10 was typically 35 to 45% narrower than by G₀W₀ in our tests."], "values": {"mean_charges_e": {"Re": 1.35, "C": 0.64, "O": -1.21, "N": -0.8, "H": -0.04}, "charges_of_unlike_sites_e": {"C1": 0.87, "C2": 0.87, "C3": 0.89, "C4": 0.54, "C5": 0.01, "H1": -0.43, "H2": -0.4, "H3": 0.17, "H4": 0.14}, "mean_basin_volumes_Å3": {"Re": 15.5, "C": 10.9, "O": 18.8, "N": 11.7, "H": 6.9}}, "structure": {"cell": {"a": 5.475, "b": 15.452, "c": 7.844, "beta": 100.26}, "sites": [["Re", "4f", 0.1466, 0.1592, 0.2596], ["C", "4f", 0.0169, 0.1317, 0.4646], ["C", "4f", 0.0811, 0.5824, 0.876], ["C", "4f", 0.3829, 0.0656, 0.3024], ["C", "4f", 0.369, 0.1634, 0.9092], ["C", "4f", 0.4651, 0.2055, 0.7786], ["O", "4f", 0.0624, 0.6159, 0.4119], ["O", "4f", 0.2252, 0.5403, 0.9653], ["O", "4f", 0.5222, 0.009, 0.3234], ["N", "4f", 0.2881, 0.2065, 0.0346], ["H", "2e", 0.3507, 0.25, 0.3655], ["H", "2e", 0.9226, 0.25, 0.2027], ["H", "4f", 0.3574, 0.0938, 0.9161], ["H", "4f", 0.4657, 0.6677, 0.3188]], "relaxed_in": "r²SCAN+rVV10", "starting_structure": "a measured one from the Crystallography Open Database"}, "ground_state": {"method": "r²SCAN+rVV10", "program": "our DFT code", "energy_above_hull_meV_per_atom": 320, "magnetic_order": "none"}, "notes_on_the_results": {"notes": ["The basins leave out 3% of the cell, where the density is under 0.001 electrons per bohr³.", "The remaining notes are on the crystal's structure and ground state.", "Its volume ends 7% smaller than in the measured structure from which it began. The calculation leaves out thermal and zero-point expansion."]}, "run_times": {"this_property": ["Our DFT code, r²SCAN+rVV10 single point with Bader charges (52 atoms, 72 k-points): 23 s on 16 vCPUs (AMD EPYC)."]}}